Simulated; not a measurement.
{"material": "amorphous SiO₂/largely crystalline HfO₂ with an oxide layer of 50% Be and 50% Mg, at 10.9×10¹⁴ cations/cm²", "family": "thinner and thicker dipole layers between amorphous silica and largely crystalline hafnia", "design": {"dopant": "Be", "codopant": "Mg", "share": 50, "cations": 12}, "added_cations_1e14_per_cm2": {"Be": 5.44, "Mg": 5.44}, "method": "Learned potentials made this structure. NEP89 quenched the two films, and PET-MAD relaxed them, and then, with every mass set to 25 u, melted the middle of the stack at 5000 K, held it at 3200 K for 4.5 ps, cooled it to 1400 K in 9 ps and then to 100 K, and relaxed it. r²SCAN at 500 eV (PAW, Γ point, dipole correction) then relaxed it for up to 12 steps, towards 0.12 eV/Å. Atoms tagged 0 stayed where the potentials put them, and those tagged 2 moved as one body. The undoped stacks' and crystalline oxides' values were calculated beforehand in the DFT code, with the same PAW files. A threshold shift is the vacuum step of a blank, which is the same stack with a layer of HfO₂, less this stack's. The blank's layer has as many cations as this one. What HSE06 adds to the blank is taken from a blank with eight. No cell was tested for whether bonds still join the silica to the hafnia.", "check_against_measurements": "At this dose the method failed its check. With La, Al and Y, mean shifts from the blank were 0.37 V off, where predicting no shift gives 0.29, though the three came out in the measured order. From the stack with no layer, which wasn't the check's zero, they were 0.20 V off. The measured values were interpolated or scaled from other doses, and the other elements and quantities are unchecked at this one. No measured shift was compared for Be. Measured with Mg alone, in other stacks: −0.2 V (Ritzenthaler et al., ICICDT 2015) and −0.5 V (Sato et al., VLSI Symposium 2008), both at unknown doses.", "limits": "There is no silicon channel, gate metal or fixed charge, and the layer was put at the interface by hand. The potentials have no explicit long-range electrostatics. PET-MAD's energies favour large dipoles more than r²SCAN's do, so it probably exaggerates differences between layers. The slab's free faces can set its gap. The melt's height is fixed by an assumed volume for each oxide, which the added thickness mostly repeats.", "note": "This is one small glass. Its step scatters from glass to glass by 0.6 to 1.2 V, depending on the layer, so only the mean of many is a prediction. A state's shares are as the DFT code divides it among the atoms, and another division would give other shares.", "zero_of_the_shifts": "The blank only adds HfO₂ to HfO₂, which should shift nothing, yet its vacuum step lies 0.41 ± 0.05 V from that of the stack with no layer, for an unknown cause. So the zero of these shifts is unsure by about that much, and those from the blank were mostly more negative than the measured ones. This layer's mean shift is negative from the blank and positive from the stack with no layer, so the calculation doesn't show which way it moves a threshold.", "threshold_shift_of_all_cells_V": {"mean": -0.399, "standard_error": 0.084, "cells": 128, "mean_from_the_stack_with_no_layer": 0.011}, "r2SCAN": {"vacuum_step_hafnia_less_silica_eV": -0.453, "slab_gap_eV": 4.166, "highest_filled_state_shares": {"O": 0.94, "Si": 0.0, "Hf": 0.05, "Mg": 0.01, "Be": 0.0}, "lowest_empty_state_shares": {"O": 0.61, "Si": 0.35, "Hf": 0.01, "Mg": 0.02, "Be": 0.01}, "threshold_shift_V": -0.247, "largest_force_left_eV_per_angstrom": 0.075, "dopants": {"Be": {"effective_coordination_number": 3.2, "oxygen_bond_angstrom": 1.569, "share_of_its_oxygens_on_Si": 0.82, "share_of_its_oxygens_on_Hf": 0.24}, "Mg": {"effective_coordination_number": 4.43, "oxygen_bond_angstrom": 2.049, "share_of_its_oxygens_on_Si": 0.48, "share_of_its_oxygens_on_Hf": 0.68}}, "Si_O_Si_bridges": 37, "oxygens_on_one_Si": 21, "O_O_bonds": 0}, "structure_from_the_learned_potentials": {"cell_angstrom": [10.5, 10.5, 29.0], "elements": "O O O O O O Si Si O Si Si O Si Si O O O Si O O O O O Si O Si O O O O O O Si O O Si Si Si O Si O O O O Si O O O Si O O Si Si Si O Si O O O Si O Si O O O Si O O O Si O O O Hf O Hf O O Hf O O O O O Hf Hf O O O O O O Hf O Hf O O O O Hf O O O O O O Hf Hf Hf Hf O O Hf O O O Hf Hf O O O Hf O O O Hf Hf Hf O Hf O O O Hf Hf O O Hf O O O O O Hf O Mg Mg O O Mg Mg O O O O Be Be Mg Mg O O Be O Be O O Be Be", "tags": "010010110101110000001111100001100101110110010101000011100010001111111111211221122212122212112112111122211112121122222122212122222121121112112111111111111111111111111111", "positions_angstrom": [[6.141, 8.973, 7.639], [7.685, 6.118, 12.847], [9.391, 1.949, 9.399], [10.166, 5.298, 6.593], [1.063, 7.754, 10.205], [6.963, 2.756, 8.752], [8.323, 3.206, 9.516], [1.736, 0.525, 16.196], [1.742, 6.793, 5.821], [4.838, 8.789, 10.707], [8.683, 5.002, 7.199], [8.551, 8.186, 11.541], [6.141, 3.308, 11.544], [5.138, 9.517, 13.545], [5.403, 3.307, 6.794], [3.148, 7.397, 7.998], [1.824, 9.548, 8.322], [3.17, 6.574, 6.593], [3.683, 3.306, 8.772], [4.172, 9.455, 9.388], [6.352, 9.284, 10.785], [6.902, 2.057, 16.048], [9.821, 6.025, 11.127], [3.645, 2.666, 10.237], [4.754, 7.158, 10.589], [0.199, 6.823, 6.343], [8.494, 9.266, 6.915], [4.538, 7.1, 5.865], [6.724, 8.22, 5.344], [0.126, 4.315, 16.14], [2.398, 2.439, 11.067], [7.877, 6.436, 6.978], [0.592, 8.653, 8.909], [5.135, 2.284, 10.741], [10.077, 9.801, 9.392], [9.02, 0.404, 9.877], [0.734, 6.806, 11.532], [7.599, 9.43, 11.793], [7.638, 0.006, 9.153], [8.342, 6.567, 11.489], [6.842, 9.379, 13.282], [3.407, 5.007, 6.845], [8.854, 4.558, 8.772], [1.875, 5.656, 11.91], [5.357, 8.448, 6.282], [6.056, 2.865, 13.082], [4.016, 9.436, 6.624], [2.63, 3.938, 13.729], [8.147, 7.855, 6.133], [7.968, 3.675, 6.514], [6.979, 1.038, 6.806], [7.304, 10.127, 7.627], [2.9, 3.222, 15.171], [5.701, 5.922, 10.162], [8.53, 0.24, 11.447], [4.506, 4.257, 7.76], [0.11, 7.644, 7.745], [5.345, 5.358, 8.674], [9.165, 8.781, 14.656], [3.329, 9.028, 8.073], [9.567, 7.525, 5.365], [6.842, 2.643, 7.142], [7.67, 3.415, 11.011], [5.643, 5.397, 14.484], [4.282, 9.187, 12.183], [7.934, 0.81, 16.188], [5.319, 4.767, 11.332], [4.826, 8.521, 14.72], [7.259, 6.264, 10.269], [9.832, 4.877, 14.838], [0.493, 7.699, 12.839], [1.919, 1.984, 15.472], [10.33, 3.599, 23.654], [1.875, 6.08, 16.042], [6.881, 7.815, 19.682], [10.328, 10.289, 22.129], [5.078, 9.171, 21.842], [3.349, 2.512, 19.828], [5.153, 6.615, 19.391], [5.078, 6.449, 21.642], [5.079, 3.919, 21.832], [6.826, 3.6, 23.652], [3.296, 0.033, 19.776], [8.578, 9.174, 21.836], [5.032, 1.519, 19.527], [6.828, 5.038, 22.123], [10.33, 6.405, 23.594], [10.326, 1.156, 23.606], [6.755, 5.24, 19.972], [1.577, 9.169, 21.837], [5.378, 8.114, 17.661], [3.226, 6.416, 14.652], [1.577, 7.697, 23.226], [8.217, 4.835, 15.03], [4.973, 6.867, 15.824], [8.579, 3.924, 21.84], [4.917, 0.523, 14.012], [3.266, 0.031, 16.505], [3.223, 7.238, 16.979], [3.568, 9.166, 18.068], [5.086, 1.198, 21.645], [8.578, 6.452, 21.64], [3.325, 8.845, 23.656], [6.967, 0.002, 19.972], [5.554, 5.549, 17.617], [0.926, 9.952, 15.335], [6.823, 4.05, 18.369], [1.578, 2.45, 23.231], [8.718, 6.841, 19.576], [5.077, 7.698, 23.229], [1.114, 5.983, 17.967], [8.727, 3.062, 18.382], [10.33, 5.036, 22.123], [3.329, 6.403, 23.598], [1.582, 6.446, 21.64], [10.326, 8.847, 23.653], [3.328, 10.284, 22.128], [6.941, 9.31, 18.237], [6.827, 6.406, 23.597], [6.828, 8.848, 23.655], [8.579, 1.204, 21.645], [1.684, 1.385, 19.518], [1.58, 3.917, 21.836], [3.636, 7.921, 19.731], [3.329, 3.597, 23.653], [3.329, 5.035, 22.123], [8.577, 7.702, 23.225], [5.08, 2.452, 23.227], [3.331, 1.155, 23.597], [8.442, 1.452, 19.596], [1.574, 1.197, 21.648], [3.385, 5.413, 19.813], [10.36, 7.893, 19.929], [6.828, 10.29, 22.13], [10.292, 4.358, 18.172], [10.272, 0.411, 19.949], [1.648, 8.696, 18.351], [8.578, 2.451, 23.231], [2.842, 4.298, 16.422], [8.521, 5.63, 17.886], [6.832, 1.157, 23.605], [1.231, 3.16, 18.728], [8.305, 0.493, 17.8], [1.723, 7.054, 19.573], [6.768, 2.587, 19.871], [3.886, 5.437, 13.132], [10.385, 9.459, 18.486], [5.104, 2.945, 18.009], [10.329, 6.528, 15.171], [3.257, 3.943, 18.461], [6.558, 3.655, 14.891], [9.21, 0.879, 15.271], [7.073, 9.898, 15.987], [7.111, 7.31, 15.312], [1.052, 0.664, 17.684], [9.963, 10.088, 14.986], [1.396, 4.508, 12.883], [5.024, 1.076, 16.245], [8.702, 7.012, 16.417], [10.5, 4.426, 13.482], [8.757, 8.332, 17.906], [10.188, 7.758, 14.079], [5.287, 0.148, 18.026], [7.569, 8.802, 14.85], [4.453, 2.695, 15.078], [10.135, 5.239, 20.02], [4.988, 1.98, 13.79], [7.159, 6.029, 14.28]]}, "structure_after_r2SCAN": {"cell_angstrom": [10.5, 10.5, 29.0], "elements": "O O O O O O Si Si O Si Si O Si Si O O O Si O O O O O Si O Si O O O O O O Si O O Si Si Si O Si O O O O Si O O O Si O O Si Si Si O Si O O O Si O Si O O O Si O O O Si O O O Hf O Hf O O Hf O O O O O Hf Hf O O O O O O Hf O Hf O O O O Hf O O O O O O Hf Hf Hf Hf O O Hf O O O Hf Hf O O O Hf O O O Hf Hf Hf O Hf O O O Hf Hf O O Hf O O O O O Hf O Mg Mg O O Mg Mg O O O O Be Be Mg Mg O O Be O Be O O Be Be", "tags": "010010110101110000001111100001100101110110010101000011100010001111111111211221122212122212112112111122211112121122222122212122222121121112112111111111111111111111111111", "positions_angstrom": [[6.141, 8.973, 7.639], [7.672, 6.199, 12.744], [9.391, 1.949, 9.399], [10.166, 5.298, 6.593], [1.123, 7.773, 10.159], [6.963, 2.756, 8.752], [8.332, 3.206, 9.511], [1.737, 0.69, 16.052], [1.742, 6.793, 5.821], [4.837, 8.81, 10.711], [8.683, 5.002, 7.199], [8.554, 8.259, 11.468], [6.168, 3.368, 11.517], [5.117, 9.627, 13.511], [5.403, 3.307, 6.794], [3.148, 7.397, 7.998], [1.824, 9.548, 8.322], [3.17, 6.574, 6.593], [3.683, 3.306, 8.772], [4.172, 9.455, 9.388], [6.343, 9.317, 10.758], [6.907, 2.201, 15.93], [9.832, 6.1, 11.04], [3.661, 2.688, 10.246], [4.768, 7.181, 10.584], [0.199, 6.823, 6.343], [8.494, 9.266, 6.915], [4.538, 7.1, 5.865], [6.724, 8.22, 5.344], [0.178, 4.487, 16.01], [2.435, 2.488, 11.109], [7.877, 6.436, 6.978], [0.592, 8.653, 8.909], [5.163, 2.328, 10.728], [10.077, 9.801, 9.392], [9.024, 0.41, 9.876], [0.753, 6.85, 11.476], [7.588, 9.482, 11.764], [7.638, 0.006, 9.153], [8.355, 6.643, 11.402], [6.813, 9.454, 13.229], [3.407, 5.007, 6.845], [8.854, 4.558, 8.772], [1.904, 5.722, 11.815], [5.357, 8.448, 6.282], [6.094, 2.956, 13.05], [4.016, 9.436, 6.624], [2.661, 4.077, 13.64], [8.147, 7.855, 6.133], [7.968, 3.675, 6.514], [6.979, 1.038, 6.806], [7.304, 10.127, 7.627], [2.912, 3.368, 15.082], [5.726, 5.961, 10.136], [8.518, 0.294, 11.436], [4.506, 4.257, 7.76], [0.11, 7.644, 7.745], [5.345, 5.358, 8.674], [9.176, 8.965, 14.466], [3.329, 9.028, 8.073], [9.567, 7.525, 5.365], [6.842, 2.643, 7.142], [7.7, 3.45, 10.997], [5.656, 5.537, 14.381], [4.265, 9.22, 12.168], [7.961, 0.974, 16.04], [5.357, 4.812, 11.292], [4.816, 8.706, 14.74], [7.28, 6.33, 10.176], [9.849, 5.028, 14.722], [0.514, 7.785, 12.743], [1.902, 2.148, 15.33], [10.367, 3.811, 23.498], [1.891, 6.236, 15.927], [6.924, 8.008, 19.534], [10.365, 10.502, 21.973], [5.116, 9.383, 21.686], [3.381, 2.7, 19.706], [5.186, 6.825, 19.251], [5.115, 6.661, 21.486], [5.116, 4.132, 21.676], [6.863, 3.812, 23.496], [3.329, 0.232, 19.605], [8.615, 9.387, 21.68], [5.07, 1.725, 19.379], [6.865, 5.25, 21.966], [10.368, 6.618, 23.438], [10.363, 1.368, 23.45], [6.776, 5.44, 19.835], [1.614, 9.382, 21.681], [5.404, 8.302, 17.539], [3.248, 6.584, 14.552], [1.614, 7.909, 23.07], [8.235, 4.971, 14.933], [4.998, 6.992, 15.754], [8.616, 4.136, 21.684], [4.915, 0.656, 13.888], [3.27, 0.209, 16.366], [3.26, 7.336, 16.916], [3.599, 9.353, 17.931], [5.123, 1.41, 21.489], [8.615, 6.664, 21.484], [3.362, 9.058, 23.5], [7.016, 0.196, 19.814], [5.627, 5.75, 17.475], [0.931, 10.125, 15.176], [6.878, 4.24, 18.26], [1.615, 2.662, 23.075], [8.77, 7.05, 19.436], [5.115, 7.911, 23.073], [1.099, 6.194, 17.819], [8.773, 3.246, 18.249], [10.367, 5.248, 21.967], [3.366, 6.615, 23.442], [1.62, 6.659, 21.484], [10.364, 9.059, 23.497], [3.365, 10.496, 21.972], [6.976, 9.493, 18.095], [6.864, 6.618, 23.441], [6.866, 9.06, 23.499], [8.616, 1.416, 21.489], [1.718, 1.567, 19.374], [1.617, 4.129, 21.68], [3.667, 8.13, 19.602], [3.366, 3.809, 23.497], [3.366, 5.248, 21.967], [8.614, 7.914, 23.068], [5.117, 2.664, 23.071], [3.368, 1.367, 23.441], [8.485, 1.631, 19.441], [1.611, 1.409, 21.492], [3.415, 5.619, 19.659], [10.404, 8.106, 19.783], [6.866, 10.502, 21.974], [10.329, 4.538, 18.045], [10.311, 0.598, 19.805], [1.683, 8.88, 18.182], [8.616, 2.664, 23.075], [2.865, 4.459, 16.311], [8.554, 5.805, 17.767], [6.87, 1.369, 23.449], [1.263, 3.344, 18.6], [8.354, 0.674, 17.642], [1.764, 7.25, 19.42], [6.819, 2.772, 19.729], [3.893, 5.582, 13.046], [10.423, 9.648, 18.331], [5.14, 3.174, 17.902], [10.315, 6.686, 15.043], [3.301, 4.124, 18.346], [6.561, 3.8, 14.814], [9.214, 1.061, 15.09], [7.107, 10.056, 15.855], [7.142, 7.451, 15.197], [1.063, 0.846, 17.537], [9.974, 10.274, 14.796], [1.422, 4.586, 12.793], [5.052, 1.18, 16.094], [8.722, 7.152, 16.31], [10.515, 4.56, 13.371], [8.792, 8.514, 17.754], [10.196, 7.912, 13.969], [5.326, 0.34, 17.881], [7.589, 8.945, 14.742], [4.455, 2.824, 14.999], [10.184, 5.445, 19.872], [4.991, 2.113, 13.723], [7.171, 6.158, 14.19]]}, "run_times": ["melt and quench of 2 cells with the learned potential PET-MAD, 64 runs (168 atoms): 2,767 to 6,503 s each on 4 vCPUs (AMD EPYC, Intel Xeon).", "r²SCAN relaxation, 128 runs (168 atoms): 121 to 727 s each on 16 vCPUs (AMD EPYC, Intel Xeon).", "HSE06 single point, 4 runs (168 atoms): 395 to 955 s each on 16 vCPUs (AMD EPYC, Intel Xeon)."]}